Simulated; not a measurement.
{"formula": "C20H20N10NiO2S4", "space_group": "P-1", "property": "effective masses", "method": {"name": "r²SCAN+rVV10 without spin–orbit coupling or phonons, as the bare bands' conductivity masses, averaged over each edge's carriers at 300 K", "program": "The DFT code and BoltzTraP2 26.3.1"}, "notes": ["A carrier's mass is the harmonic mean over directions.", "The distance to the next band is the least at one k-point, among the states within 0.1 eV of the edge.", "A density-of-states mass gives the effective density of states at 300 K, and can lie under the conductivity mass where a band isn't parabolic.", "Values are capped at 50 mₑ. A heavier mass is only rough, and the interpolation's noise can make it far too light.", "Coordinates of k are in the reciprocal axes of the conventional cell."], "caution": "Some of these results are doubtful; see the notes after them.", "values": {"electron_mass_mₑ": 8.3, "electron_masses_by_direction_mₑ": {"at 13° from a": 4.6, "at 18° from [111]": 10, "at 15° from [01−1]": 20}, "electron_density_of_states_mass_mₑ": 7.4, "effective_density_of_conduction_states_at_300_K_per_cm3": 5e+20, "conduction_bottom_at": "near k = (−0.52, 0.25, 0.39)", "distance_to_the_next_conduction_band_eV": 0.02, "hole_mass_mₑ": "over 50", "hole_masses_by_direction_mₑ": {"at 6° from a": 44, "at 13° from [111]": "over 50", "at 20° from [01−1]": "over 50"}, "hole_density_of_states_mass_mₑ": 18, "effective_density_of_valence_states_at_300_K_per_cm3": 1.9e+21, "valence_top_at": "zone-boundary point k = (0, 0.5, 0)", "distance_to_the_next_valence_band_eV": 0.12}, "structure": {"cell": {"a": 7.323, "b": 7.528, "c": 11.981, "alpha": 93.03, "beta": 106.89, "gamma": 112.65}, "sites": [["Ni", "1a", 0, 0, 0], ["C", "2i", 0.0312, 0.3918, 0.306], ["C", "2i", 0.0562, 0.7488, 0.6305], ["C", "2i", 0.0642, 0.6296, 0.8149], ["C", "2i", 0.0841, 0.3149, 0.4943], ["C", "2i", 0.2391, 0.9157, 0.6852], ["C", "2i", 0.2305, 0.5427, 0.3897], ["C", "2i", 0.2487, 0.7979, 0.8707], ["C", "2i", 0.2839, 0.1191, 0.2848], ["C", "2i", 0.3344, 0.9384, 0.8071], ["C", "2i", 0.4265, 0.3724, 0.1837], ["O", "2i", 0.0633, 0.239, 0.5809], ["N", "2i", 0.2508, 0.4844, 0.4992], ["N", "2i", 0.2955, 0.077, 0.3926], ["N", "2i", 0.3703, 0.6985, 0.3775], ["N", "2i", 0.4165, 0.2982, 0.2812], ["N", "2i", 0.4206, 0.4484, 0.8004], ["H", "2i", 0.0013, 0.4785, 0.1348], ["H", "2i", 0.1857, 0.9501, 0.4008], ["H", "2i", 0.3044, 0.0255, 0.6358], ["H", "2i", 0.3265, 0.8199, 0.9654], ["H", "2i", 0.3018, 0.3843, 0.721], ["H", "2i", 0.3287, 0.7218, 0.2926], ["H", "2i", 0.3746, 0.5628, 0.5772], ["H", "2i", 0.4126, 0.166, 0.4686], ["H", "2i", 0.3956, 0.3935, 0.8727], ["H", "2i", 0.4782, 0.0672, 0.8531], ["S", "2i", 0.1035, 0.9245, 0.1707], ["S", "2i", 0.266, 0.2772, 0.037]], "relaxed_in": "r²SCAN+rVV10", "starting_structure": "a measured one from the Crystallography Open Database"}, "ground_state": {"method": "r²SCAN+rVV10", "program": "dft", "energy_above_hull_meV_per_atom": 144, "magnetic_order": "none"}, "notes_on_the_results": {"notes": ["Holes, whose edge lies at the zone-boundary point k = (0, 0.5, 0): 44.5 mₑ at 6° from a, 350 at 13° from [111] and 570 at 20° from [01−1], with a harmonic mean of 110. Their density-of-states mass, with all bands and valleys, is 18.2 mₑ. At the edge's own wavevector, the next band lies 0.18 eV lower. Among the states within 0.1 eV of the edge, that vertical distance falls to about 0.12 eV.", "The gap of these bands, 1.66 eV, is well under HSE06's with spin–orbit coupling, 2.98, so their edges may be other states than the real ones, or have other shapes.", "The remaining notes are on the crystal's structure and ground state.", "In our tests on crystals of molecules, so narrow a gap in r²SCAN+rVV10 was typically 40 to 50% narrower than HSE06's."], "on_the_method": {"known_error": "We have no test on crystals of molecules or on bands as narrow as its electrons' and holes', whose masses depend strongly on the functional, and whose real carriers often hop as small polarons."}}, "run_times": {"this_property": ["r²SCAN+rVV10 single point with band energies, 5 runs (57 atoms, 18 k-points): from 12 s (bands at 46 k-points) to 1.9 min (bands at 287 k-points) on 16 vCPUs, summing to 3.6 min.", "BoltzTraP2, band interpolation and Boltzmann transport (57 atoms, 6 bands, 293 irreducible k-points): 2 s on 4 vCPUs (AMD EPYC).", "Together these used 58 vCPU-minutes."]}}